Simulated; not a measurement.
{"formula": "Hf2NbMn", "space_group": "P4/mmm", "property": "Bader charges", "method": {"name": "r²SCAN, with Bader's analysis of the density", "program": "our DFT code", "known_error": "In our tests on over 100 crystals, our DFT code's and VASP's mean charges of an element differed by 0.01 e in the median, and by about 0.3 e at most, in perchlorates, where our DFT code's match a calculation with all the electrons."}, "notes": ["A Bader charge is not an oxidation state: in a salt it's usually smaller, and in an alloy it also counts how the atoms share the space.", "Our own script averages the atoms' charges, and gives any maximum of the density on a bond between two like atoms of a non-metal or metalloid to those atoms.", "Electrons between the atoms, as in an electride, count as an atom's unless the density has a maximum there.", "The values leave out spin–orbit coupling.", "The remaining notes are on the crystal's structure and ground state.", "A non-collinear magnetic order, of which none was calculated, may be lower.", "r²SCAN can give a metal moments that are too large, or that the real one lacks, and can choose the wrong order."], "values": {"mean_charges_e": {"Hf": 0.73, "Nb": -0.69, "Mn": -0.77}, "mean_basin_volumes_Å3": {"Hf": 17.6, "Nb": 21.8, "Mn": 19.4}}, "structure": {"cell": {"a": 3.429, "c": 6.504}, "sites": [["Hf", "2g", 0, 0, 0.252], ["Nb", "1c", 0.5, 0.5, 0], ["Mn", "1d", 0.5, 0.5, 0.5]], "relaxed_in": "r²SCAN", "starting_structure": "a calculated one from the Alexandria database"}, "ground_state": {"method": "r²SCAN", "program": "our DFT code", "energy_above_hull_meV_per_atom": 108, "magnetic_order": "antiferromagnetic"}, "run_times": {"this_property": ["Our DFT code, r²SCAN single point with Bader charges (8 atoms, 1,728 k-points, spin-polarised): 85 s on 16 vCPUs (Intel Xeon)."]}}